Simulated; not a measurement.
{"material": "V₃Si on diamond(001)", "family": "contacts to diamond", "design": {"semiconductor": "diamond", "face": "(001)", "contact": "V3Si", "termination": null}, "name": "V₃Si on diamond(001)", "semiconductor": "diamond", "semiconductor_face": "(001)", "contact": "V3Si", "contact_structure": "A15", "contact_space_group": "Pm-3n", "spin": "none, so any magnetic order is left out", "terminating_element": null, "segregated_element": null, "method": "Periodic cells of alternating semiconductor and contact, each with two interfaces and its own orientation of the contact, which takes the strain. The learned potential PET-MAD chose each cell's endings and arrangement. Our DFT code then relaxed all but the semiconductor's middle in r²SCAN (PAW, 480 eV). A barrier joins r²SCAN's Fermi level to the bulk's HSE06 band edges through the electrostatic potential in that middle, with spin–orbit coupling in the valence edge. It and the interface energy are means of the cell's two interfaces. The interface energy is against the bulk semiconductor and the strained contact, whose strain energy is the learned potential's, at the chemical potentials given, which are in the middle of any range that is left free, and against the pure element for any added atoms. That with no reservoir has each cell at the potentials that favour it least, of those that the two crystals allow. A relaxation has settled once its forces are under 0.12 eV/Å and the next step promises under 0.03 eV, or once they are under 0.35 eV/Å and two steps have gained under 0.03 eV.", "check_against_measurements": {"summary": "This method failed its comparison with measurements on such contacts. Against published hole barriers of 38 contacts on bare or terminated diamond, it was 0.62 eV off (root mean square), and 0.31 eV too high on average. The difference between two contacts or terminations was 0.66 eV off, which ties with the 0.67 eV of predicting none. Compounds and interface energies are unchecked. That comparison came before terminated faces were made to keep their order, and a rerun of most of those cases was no better. The calculated gap is 5.30 eV, against a measured 5.47 (as quoted by Baumann and Nemanich, Journal of Applied Physics 83, 2072, 1998). So these values are this method's, and aren't known to be a real contact's.", "properties": {}}, "notes": ["with one cell, the barrier is that of the arrangement found, and another search could give a different one", "every interface is clean and at 0 K; the search lets the outer 3 to 4 Å of each crystal mix, which for a reactive metal can take up most or all of the contact, as that may be only 11 Å thick", "the search is short and can miss the lowest arrangement, and the barriers have no image lowering or band bending", "the k-mesh is shifted to leave out the zone's centre, so states at a band's very edge aren't sampled; a negative barrier means that the Fermi level lies in the band, and its size is rough", "VASP supplied the band edges' small steps from the k-mesh to the true extrema, and the spin–orbit shift"], "electron_barrier_eV": 3.13, "hole_barrier_eV": 2.16, "hse06_band_gap_eV": 5.3, "interface_energy_J_per_m2": 3.7, "interface_energy_with_no_reservoir_J_per_m2": 4.17, "values_are": "means over the cells", "cells_without_a_result": 0, "barrier_standard_error_eV": 0.14, "barrier_standard_error_is": "from the 0.14 eV by which such a contact's cells usually scatter", "chemical_potentials_against_the_elements_eV": {"C": 0.0, "V": -0.34, "Si": -1.01}, "cells": [{"contact_face": "(110)", "contact_strains_percent": [-1.1, -6.8], "area_angstrom2": 57.1, "formula": "C162Si12V46", "electron_barrier_eV": 3.13, "hole_barrier_eV": 2.16, "interface_energy_J_per_m2": 3.7, "k_mesh": [4, 4, 1], "largest_force_eV_per_angstrom": 0.252, "relaxation_settled": true, "thickest_mixed_layer_angstrom": 0.0, "contact_atoms": 58, "contact_atoms_over_3.6_angstrom_from_the_semiconductors": 36, "structure_from_the_learned_potential": {"lattice_angstrom": [[-7.553, 0.0, 0.0], [-2.518, -7.553, 0.0], [0.01, -2.517, 28.704]], "species": ["Si", "Si", "Si", "Si", "V", "V", "V", "V", "V", "V", "V", "V", "V", "V", "V", "C", "C", "C", "C", "C", "C", "C", "C", "C", "C", "C", "C", "C", "C", "C", "C", "C", "C", "C", "C", "C", "C", "C", "C", "C", "C", "C", "C", "C", "C", "C", "C", "C", "C", "C", "C", "C", "C", "C", "C", "C", "C", "C", "C", "C", "C", "C", "C", "C", "C", "C", "C", "C", "C", "C", "C", "C", "C", "C", "C", "C", "C", "C", "C", "C", "C", "C", "C", "C", "C", "C", "C", "C", "C", "C", "C", "C", "C", "C", "C", "C", "C", "C", "C", "C", "C", "C", "C", "C", "C", "C", "C", "C", "C", "C", "C", "C", "C", "C", "C", "C", "C", "C", "C", "C", "C", "C", "C", "C", "C", "C", "C", "C", "C", "C", "C", "C", "C", "C", "C", "C", "C", "C", "C", "C", "C", "C", "C", "C", "C", "C", "C", "C", "C", "C", "C", "C", "C", "C", "C", "C", "C", "C", "C", "C", "C", "C", "C", "C", "C", "C", "C", "C", "C", "C", "C", "C", "C", "C", "C", "C", "C", "V", "V", "V", "V", "V", "V", "V", "V", "V", "V", "V", "Si", "Si", "Si", "Si", "V", "V", "V", "V", "V", "V", "V", "V", "V", "V", "V", "V", "Si", "Si", "Si", "Si", "V", "V", "V", "V", "V", "V", "V", "V", "V", "V", "V", "V"], "cartesian_positions_angstrom": [[-6.932, -3.11, -11.431], [-8.174, -6.954, -11.431], [-3.133, -3.155, -11.393], [-4.423, -6.914, -11.392], [-8.759, -4.584, -10.601], [-6.344, -5.479, -10.603], [-3.743, -1.012, -10.143], [-1.292, -1.51, -10.154], [-6.29, -1.256, -9.903], [-2.524, -6.6, -9.523], [-5.024, -3.47, -9.519], [-2.585, -3.463, -9.012], [-4.963, -6.595, -9.01], [-7.614, -6.568, -8.994], [-7.49, -3.493, -8.995], [-8.838, -5.041, -8.155], [-6.276, -5.026, -8.159], [-3.782, -5.029, -8.142], [-3.793, -2.068, -7.971], [-1.235, -0.443, -7.969], [-3.777, -0.435, -7.952], [-1.249, -2.074, -7.952], [-6.272, -2.111, -7.94], [-6.316, -0.406, -7.939], [-2.531, -5.029, -7.241], [-7.556, -5.036, -7.251], [-5.036, -5.029, -7.244], [-7.555, -0.09, -7.111], [-5.027, -2.414, -7.119], [-2.514, -2.424, -7.104], [-2.513, -0.091, -7.101], [-7.547, -2.434, -7.089], [-5.038, -0.086, -7.095], [-5.031, -3.748, -6.299], [-2.524, -6.308, -6.291], [-2.519, -3.754, -6.269], [-5.036, -6.303, -6.277], [-7.55, -3.763, -6.273], [-7.554, -6.316, -6.272], [-2.518, -1.26, -6.125], [-7.552, -1.254, -6.123], [-5.033, -1.259, -6.124], [-6.289, -3.78, -5.38], [-8.817, -6.302, -5.374], [-1.256, -3.778, -5.37], [-3.781, -6.293, -5.378], [-6.294, -6.298, -5.372], [-3.784, -3.771, -5.378], [-1.257, -1.257, -5.28], [-6.288, -1.259, -5.28], [-3.778, -1.257, -5.277], [-6.298, -5.039, -4.468], [-8.813, -5.041, -4.469], [-3.772, -5.034, -4.473], [-1.261, -2.522, -4.442], [-1.253, 0.013, -4.445], [-6.296, -2.53, -4.442], [-8.811, -7.55, -4.438], [-6.301, -7.546, -4.44], [-3.773, -2.523, -4.439], [-2.518, -5.036, -3.561], [-2.518, -2.518, -3.561], [-7.553, -5.036, -3.561], [-7.553, -2.518, -3.561], [-7.553, 0.0, -3.561], [-5.036, -5.036, -3.561], [-5.036, -2.518, -3.561], [-5.036, 0.0, -3.561], [-2.518, 0.0, -3.561], [-2.518, -3.777, -2.67], [-2.518, -1.259, -2.67], [-7.553, -3.777, -2.67], [-7.553, -1.259, -2.67], [-2.518, -6.294, -2.67], [-5.036, -3.777, -2.67], [-5.036, -1.259, -2.67], [-7.553, -6.294, -2.67], [-5.036, -6.294, -2.67], [-8.812, -6.294, -1.78], [-1.259, -3.777, -1.78], [-6.294, -6.294, -1.78], [-6.294, -3.777, -1.78], [-6.294, -1.259, -1.78], [-3.777, -6.294, -1.78], [-3.777, -3.777, -1.78], [-3.777, -1.259, -1.78], [-1.259, -1.259, -1.78], [-8.812, -5.036, -0.89], [-1.259, -2.518, -0.89], [-6.294, -5.036, -0.89], [-6.294, -2.518, -0.89], [-6.294, 0.0, -0.89], [-3.777, -5.036, -0.89], [-3.777, -2.518, -0.89], [-3.777, 0.0, -0.89], [-1.259, 0.0, -0.89], [-7.553, -7.553, 0.0], [-7.553, -5.036, 0.0], [-5.036, -7.553, 0.0], [-5.036, -5.036, 0.0], [-5.036, -2.518, 0.0], [-2.518, -7.553, 0.0], [-2.518, -5.036, 0.0], [-2.518, -2.518, 0.0], [-7.553, -2.518, 0.0], [-7.553, -6.294, 0.89], [-7.553, -3.777, 0.89], [-5.036, -6.294, 0.89], [-5.036, -3.777, 0.89], [-5.036, -1.259, 0.89], [-2.518, -6.294, 0.89], [-2.518, -3.777, 0.89], [-2.518, -1.259, 0.89], [-7.553, -1.259, 0.89], [-3.777, -1.259, 1.78], [-6.294, -6.294, 1.78], [-1.259, -1.259, 1.78], [-3.777, -6.294, 1.78], [-3.777, -3.777, 1.78], [-6.294, -1.259, 1.78], [-8.812, -6.294, 1.78], [-8.812, -3.777, 1.78], [-6.294, -3.777, 1.78], [-6.294, -7.553, 2.67], [-6.294, -5.036, 2.67], [-3.777, -7.553, 2.67], [-3.777, -5.036, 2.67], [-3.777, -2.518, 2.67], [-8.812, -7.553, 2.67], [-8.812, -5.036, 2.67], [-1.259, -2.518, 2.67], [-6.294, -2.518, 2.67], [-2.518, -2.518, 3.561], [-2.518, 0.0, 3.561], [-7.553, -2.518, 3.561], [-2.518, -7.553, 3.561], [-2.518, -5.036, 3.561], [-5.036, -2.518, 3.561], [-7.553, -7.553, 3.561], [-7.553, -5.036, 3.561], [-5.036, -5.036, 3.561], [-5.031, -3.782, 4.388], [-7.548, -3.777, 4.389], [-2.512, -3.774, 4.391], [-5.041, -6.293, 4.474], [-2.525, -1.26, 4.477], [-7.553, -1.258, 4.478], [-5.037, -1.255, 4.481], [-2.507, -6.296, 4.488], [-7.558, -6.291, 4.486], [-3.767, -3.778, 5.228], [-1.254, -3.785, 5.233], [-6.291, -3.778, 5.231], [-6.297, -1.269, 5.372], [-6.294, -6.282, 5.371], [-3.783, -6.277, 5.38], [-1.262, -1.28, 5.372], [-3.778, -1.278, 5.392], [-8.808, -6.274, 5.403], [-3.776, -4.952, 6.189], [-1.264, -2.606, 6.195], [-6.289, -2.601, 6.205], [-6.288, -4.954, 6.207], [-3.783, -2.613, 6.213], [-8.808, -4.947, 6.228], [-3.774, 0.002, 6.339], [-3.773, -7.561, 6.341], [-6.275, 0.002, 6.348], [-2.541, -2.924, 7.036], [-2.504, -4.627, 7.036], [-7.552, -2.954, 7.049], [-5.022, -4.599, 7.056], [-5.011, -2.966, 7.07], [-7.568, -4.588, 7.067], [-5.022, -0.005, 7.241], [-7.534, 0.002, 7.247], [-2.532, -0.009, 7.253], [-1.314, -1.537, 8.096], [-3.707, -6.018, 8.094], [-6.215, -1.562, 8.112], [-6.358, -5.988, 8.114], [-3.775, -1.56, 8.626], [-8.796, -5.984, 8.62], [-2.515, -3.775, 9.006], [-5.064, -4.021, 9.248], [-7.517, -3.528, 9.251], [-7.6, -0.447, 9.705], [-4.98, -7.104, 9.708], [-5.677, -1.878, 10.494], [-6.903, -5.672, 10.496], [-1.875, -1.922, 10.534], [-3.15, -5.63, 10.534], [-8.75, -4.247, 11.314], [-3.759, -0.455, 11.4], [-8.819, -7.094, 11.401], [-3.83, -3.303, 11.315], [-6.29, -3.775, 12.114], [-1.252, 0.001, 12.182], [-7.535, -1.9, 12.248], [-5.044, -5.649, 12.247], [-2.509, -5.193, 13.01], [-5.03, -1.433, 13.014], [-7.546, -6.114, 13.016], [-2.515, -2.357, 13.011], [-4.401, -3.774, 13.902], [-9.435, -7.55, 13.904], [-8.177, -3.774, 13.904], [-3.141, 0.002, 13.902], [-6.29, -2.356, 14.795], [-3.769, -6.114, 14.792], [-6.284, -5.191, 14.797], [-1.252, -1.434, 14.793], [-3.755, -1.901, 15.556], [-8.816, -5.646, 15.561], [-5.028, 0.003, 15.625], [-2.512, -3.774, 15.69], [-7.6, -3.3, 16.494], [-5.039, -7.094, 16.403], [-4.97, -4.245, 16.493], [-7.531, -0.454, 16.407]]}, "structure_relaxed_in_r2scan": {"lattice_angstrom": [[-7.553, 0.0, 0.0], [-2.518, -7.553, 0.0], [0.001, -2.518, 28.654]], "species": ["Si", "Si", "Si", "Si", "V", "V", "V", "V", "V", "V", "V", "V", "V", "V", "V", "C", "C", "C", "C", "C", "C", "C", "C", "C", "C", "C", "C", "C", "C", "C", "C", "C", "C", "C", "C", "C", "C", "C", "C", "C", "C", "C", "C", "C", "C", "C", "C", "C", "C", "C", "C", "C", "C", "C", "C", "C", "C", "C", "C", "C", "C", "C", "C", "C", "C", "C", "C", "C", "C", "C", "C", "C", "C", "C", "C", "C", "C", "C", "C", "C", "C", "C", "C", "C", "C", "C", "C", "C", "C", "C", "C", "C", "C", "C", "C", "C", "C", "C", "C", "C", "C", "C", "C", "C", "C", "C", "C", "C", "C", "C", "C", "C", "C", "C", "C", "C", "C", "C", "C", "C", "C", "C", "C", "C", "C", "C", "C", "C", "C", "C", "C", "C", "C", "C", "C", "C", "C", "C", "C", "C", "C", "C", "C", "C", "C", "C", "C", "C", "C", "C", "C", "C", "C", "C", "C", "C", "C", "C", "C", "C", "C", "C", "C", "C", "C", "C", "C", "C", "C", "C", "C", "C", "C", "C", "C", "C", "C", "V", "V", "V", "V", "V", "V", "V", "V", "V", "V", "V", "Si", "Si", "Si", "Si", "V", "V", "V", "V", "V", "V", "V", "V", "V", "V", "V", "V", "Si", "Si", "Si", "Si", "V", "V", "V", "V", "V", "V", "V", "V", "V", "V", "V", "V"], "cartesian_positions_angstrom": [[-6.938, -3.11, -11.417], [-8.169, -6.96, -11.417], [-3.131, -3.141, -11.389], [-4.423, -6.929, -11.389], [-8.752, -4.574, -10.589], [-6.355, -5.496, -10.589], [-3.745, -0.958, -10.24], [-1.291, -1.559, -10.24], [-6.295, -1.258, -9.908], [-2.513, -6.586, -9.517], [-5.04, -3.484, -9.517], [-2.597, -3.468, -9.018], [-4.956, -6.601, -9.019], [-7.623, -6.569, -8.984], [-7.484, -3.501, -8.984], [-8.84, -5.048, -8.156], [-6.267, -5.022, -8.156], [-3.777, -5.035, -8.128], [-3.794, -2.075, -7.966], [-1.241, -0.441, -7.965], [-3.781, -0.451, -7.972], [-1.255, -2.065, -7.971], [-6.273, -2.1, -7.932], [-6.316, -0.416, -7.933], [-2.527, -5.045, -7.228], [-7.554, -5.035, -7.224], [-5.027, -5.025, -7.229], [-7.56, -0.094, -7.106], [-5.028, -2.418, -7.105], [-2.522, -2.416, -7.094], [-2.514, -0.1, -7.095], [-7.552, -2.417, -7.084], [-5.038, -0.1, -7.084], [-5.036, -3.75, -6.293], [-2.525, -6.318, -6.291], [-2.519, -3.761, -6.281], [-5.032, -6.308, -6.282], [-7.553, -3.757, -6.277], [-7.553, -6.314, -6.278], [-2.516, -1.258, -6.127], [-7.554, -1.251, -6.123], [-5.037, -1.263, -6.119], [-6.291, -3.774, -5.373], [-8.818, -6.299, -5.378], [-1.261, -3.771, -5.374], [-3.778, -6.299, -5.37], [-6.291, -6.302, -5.377], [-3.779, -3.765, -5.378], [-1.257, -1.261, -5.279], [-6.297, -1.258, -5.274], [-3.777, -1.256, -5.281], [-6.293, -5.041, -4.474], [-8.813, -5.035, -4.474], [-3.777, -5.029, -4.475], [-1.26, -2.526, -4.437], [-1.259, 0.005, -4.438], [-6.294, -2.526, -4.438], [-8.812, -7.542, -4.438], [-6.294, -7.545, -4.437], [-3.776, -2.521, -4.439], [-2.518, -5.036, -3.561], [-2.518, -2.518, -3.561], [-7.553, -5.036, -3.561], [-7.553, -2.518, -3.561], [-7.553, 0.0, -3.561], [-5.036, -5.036, -3.561], [-5.036, -2.518, -3.561], [-5.036, 0.0, -3.561], [-2.518, 0.0, -3.561], [-2.518, -3.777, -2.67], [-2.518, -1.259, -2.67], [-7.553, -3.777, -2.67], [-7.553, -1.259, -2.67], [-2.518, -6.294, -2.67], [-5.036, -3.777, -2.67], [-5.036, -1.259, -2.67], [-7.553, -6.294, -2.67], [-5.036, -6.294, -2.67], [-8.812, -6.294, -1.78], [-1.259, -3.777, -1.78], [-6.294, -6.294, -1.78], [-6.294, -3.777, -1.78], [-6.294, -1.259, -1.78], [-3.777, -6.294, -1.78], [-3.777, -3.777, -1.78], [-3.777, -1.259, -1.78], [-1.259, -1.259, -1.78], [-8.812, -5.036, -0.89], [-1.259, -2.518, -0.89], [-6.294, -5.036, -0.89], [-6.294, -2.518, -0.89], [-6.294, 0.0, -0.89], [-3.777, -5.036, -0.89], [-3.777, -2.518, -0.89], [-3.777, 0.0, -0.89], [-1.259, 0.0, -0.89], [-7.553, -7.553, 0.0], [-7.553, -5.036, 0.0], [-5.036, -7.553, 0.0], [-5.036, -5.036, 0.0], [-5.036, -2.518, 0.0], [-2.518, -7.553, 0.0], [-2.518, -5.036, 0.0], [-2.518, -2.518, 0.0], [-7.553, -2.518, 0.0], [-7.553, -6.294, 0.89], [-7.553, -3.777, 0.89], [-5.036, -6.294, 0.89], [-5.036, -3.777, 0.89], [-5.036, -1.259, 0.89], [-2.518, -6.294, 0.89], [-2.518, -3.777, 0.89], [-2.518, -1.259, 0.89], [-7.553, -1.259, 0.89], [-3.777, -1.259, 1.78], [-6.294, -6.294, 1.78], [-1.259, -1.259, 1.78], [-3.777, -6.294, 1.78], [-3.777, -3.777, 1.78], [-6.294, -1.259, 1.78], [-8.812, -6.294, 1.78], [-8.812, -3.777, 1.78], [-6.294, -3.777, 1.78], [-6.294, -7.553, 2.67], [-6.294, -5.036, 2.67], [-3.777, -7.553, 2.67], [-3.777, -5.036, 2.67], [-3.777, -2.518, 2.67], [-8.812, -7.553, 2.67], [-8.812, -5.036, 2.67], [-1.259, -2.518, 2.67], [-6.294, -2.518, 2.67], [-2.518, -2.518, 3.561], [-2.518, 0.0, 3.561], [-7.553, -2.518, 3.561], [-2.518, -7.553, 3.561], [-2.518, -5.036, 3.561], [-5.036, -2.518, 3.561], [-7.553, -7.553, 3.561], [-7.553, -5.036, 3.561], [-5.036, -5.036, 3.561], [-5.034, -3.777, 4.398], [-7.551, -3.776, 4.397], [-2.516, -3.777, 4.397], [-5.035, -6.291, 4.48], [-2.519, -1.264, 4.485], [-7.548, -1.263, 4.48], [-5.034, -1.264, 4.484], [-2.511, -6.289, 4.484], [-7.551, -6.29, 4.483], [-3.778, -3.771, 5.238], [-1.254, -3.78, 5.238], [-6.293, -3.776, 5.246], [-6.292, -1.27, 5.39], [-6.292, -6.281, 5.388], [-3.775, -6.277, 5.385], [-1.254, -1.275, 5.385], [-3.778, -1.28, 5.4], [-8.806, -6.27, 5.4], [-3.774, -4.937, 6.196], [-1.261, -2.615, 6.196], [-6.291, -2.617, 6.208], [-6.297, -4.936, 6.208], [-3.783, -2.613, 6.218], [-8.805, -4.937, 6.218], [-3.786, -0.008, 6.336], [-3.776, -7.553, 6.332], [-6.285, 0.011, 6.336], [-2.539, -2.93, 7.047], [-2.497, -4.622, 7.047], [-7.558, -2.967, 7.085], [-5.03, -4.584, 7.085], [-5.017, -2.957, 7.079], [-7.57, -4.594, 7.079], [-5.035, 0.001, 7.236], [-7.525, 0.013, 7.264], [-2.546, -0.012, 7.264], [-1.328, -1.531, 8.096], [-3.707, -6.021, 8.096], [-6.214, -1.564, 8.13], [-6.374, -5.988, 8.13], [-3.771, -1.552, 8.626], [-8.817, -6.001, 8.627], [-2.518, -3.776, 9.019], [-5.067, -4.077, 9.351], [-7.521, -3.475, 9.351], [-7.613, -0.46, 9.702], [-4.975, -7.092, 9.702], [-5.681, -1.893, 10.5], [-6.907, -5.659, 10.5], [-1.874, -1.924, 10.529], [-3.161, -5.628, 10.528], [-8.791, -4.271, 11.307], [-3.772, -0.44, 11.379], [-8.817, -7.113, 11.379], [-3.797, -3.281, 11.307], [-6.294, -3.776, 12.088], [-1.258, 0.0, 12.152], [-7.562, -1.908, 12.239], [-5.026, -5.645, 12.239], [-2.516, -5.212, 13.019], [-5.026, -1.442, 12.987], [-7.562, -6.111, 12.987], [-2.519, -2.341, 13.02], [-4.405, -3.776, 13.882], [-9.441, -7.553, 13.883], [-8.182, -3.776, 13.882], [-3.147, 0.0, 13.883], [-6.295, -2.341, 14.746], [-3.785, -6.111, 14.778], [-6.292, -5.212, 14.745], [-1.249, -1.442, 14.779], [-3.785, -1.908, 15.526], [-8.802, -5.645, 15.526], [-5.035, 0.0, 15.613], [-2.517, -3.776, 15.676], [-7.573, -3.281, 16.458], [-5.039, -7.113, 16.386], [-5.014, -4.272, 16.458], [-7.548, -0.44, 16.387]]}}], "notes_on_the_results": {"notes": ["the search could add or remove atoms at the chemical potentials given, as if from a reservoir, and the interface energy includes what that gained; had the two crystals been their only source, with pure elements left over, the same cells would give 4.17 J/m², or less if those elements reacted in turn"]}, "run_times": ["structure search with the learned potential PET-MAD (220 atoms): 1,330 s on 16 vCPUs (AMD EPYC).", "r²SCAN relaxation in our DFT code (220 atoms): 416 s on 16 vCPUs (AMD EPYC).", "r²SCAN single point in our DFT code (220 atoms): 704 s on 16 vCPUs (AMD EPYC)."]}